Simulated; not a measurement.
{"formula": "Ca2CrO4", "space_group": "Pna2_1", "property": "altermagnetism and spin splitting", "method": {"name": "r²SCAN+U (U = 1 eV on Cr)", "program": "dft", "known_error": "Its classing of a given order agreed with a second analysis for all 137 antiferromagnets in our tests, so it is as sure as the calculated order and structure."}, "notes": ["The remaining notes are on the crystal's structure and ground state.", "In our tests on oxides, the gap in r²SCAN with a U missed measured ones by 0.5 eV on average, and was about as often too wide as too narrow.", "r²SCAN+U can choose the wrong magnetic order, or give one to a crystal that really has none."], "structure": {"cell": {"a": 6.842, "b": 9.593, "c": 5.467}, "sites": [["Ca", "4a", 0.0097, 0.2085, -0.0132], ["Ca", "4a", 0.164, 0.5601, 0], ["Cr", "4a", 0.1811, 0.9179, -0.0015], ["O", "4a", 0.0327, 0.0201, 0.6599], ["O", "4a", 0.1424, 0.5494, 0.4489], ["O", "4a", 0.2071, 0.7695, 0.8076], ["O", "4a", 0.2161, 0.3442, 0.7754]], "relaxed_in": "r²SCAN+U (U = 1 eV on Cr)", "starting_structure": "a guess, made by putting other elements into another crystal's structure, and relaxing or resizing it with learned potentials"}, "values": {"is_altermagnet": false, "largest_spin_moment_within_a_sphere_μB": 1.54, "best_other_order_less_best_altermagnet_meV_per_magnetic_atom": -1.8}, "ground_state": {"method": "r²SCAN+U", "program": "dft", "energy_above_hull_meV_per_atom": 42, "magnetic_order": "antiferromagnetic"}, "notes_on_the_results": {"notes": ["In the calculated order, spins are opposed in all of the Cr–Cr pairs at 4.01 Å and in half at 4.70 Å. The real crystal's pattern can be another.", "It isn't an altermagnet, since a translation takes one spin's atoms to the other's, which makes the two spins' bands the same at every k-point. Of the orders that were searched, the best altermagnet lies 1.8 meV per Cr higher. That compares the best order of each sort on the structure and k-points of the search's rougher runs, and so leaves out what each gains by relaxing."]}}